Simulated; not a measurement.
{"title": "HF breaking its H–F bond, on bare NiSi(010), in the setting Pnma, whose b is the shortest axis", "sort": "an etchant's dissociation", "process": "chemical etching, by neutral molecules or atoms in a vacuum, with no ions, light or solvent", "equation": "the surface + HF(g) → F (on 1 Si) + H (on 1 Si)", "notation": "A star marks an atom that is bound to the rest of the solid, a dot a dangling bond, and (g) one molecule or atom in the gas.", "surface": "bare NiSi(010), in the setting Pnma, whose b is the shortest axis.", "molecules": ["HF, hydrogen fluoride"], "series": [{"series": "A molecule breaks one of its bonds on a bare surface (the surface: bare NiSi(010), in the setting Pnma, whose b is the shortest axis)", "what_changes": "the etchant", "here": "HF"}, {"series": "A molecule breaks one of its bonds on a bare surface (the etchant: HF)", "what_changes": "the surface and its site", "here": "bare NiSi(010), in the setting Pnma, whose b is the shortest axis"}], "method": {"slab": "The slab was cut from the bulk crystal, with 5 atomic layers. The lowest 2 are held at the bulk's places. For this record DFT relaxed all but the 32 held atoms of the slab's 80 (Ni₄₀Si₄₀), in a periodic cell of 10.18 by 11.09 Å at 90° (1.13 nm²) that is 22.5 Å high.", "dft": "Plane-wave PAW DFT, with a cutoff of 570 eV (around which the plane waves fade out), a 3×3 mesh of k-points shifted from Γ by 0.5 and 0.5 of a step, Gaussian smearing of 0.2 eV and a dipole correction. Each gas is one molecule in a box, at the same cutoff. Structures were converged on r²SCAN+rVV10's own forces, to 0.03 eV/Å unless a doubt says otherwise, by our optimiser, in which a learned potential only chooses the next point. Each energy is then a single point with a search for lower electronic states, magnetic ones included. The values in rev-vdW-DF2 and RPBE are such single points on r²SCAN+rVV10's structures, and not those methods' own minima or saddles. RPBE has no dispersion term, so can put a state that dispersion binds, as it does a large adsorbed molecule, far too high. The values on a finer k-mesh are single points on the same structures.", "search": "Paths were searched with the potential PET-MAD (PET-MAD-S 1.6, learned from r²SCAN without spin), with D3(BJ) added. From 16 choices of reacting atoms it relaxed 103 poses with the bonds half made, tried to climb from 16 of them to saddles, and drove the bonds from 10 other starts, and found 17 paths, repeats included. The choices were of these sorts: with F drawn to Ni and H to Si; with F drawn to Si and H to Ni; with F drawn to Si and H to Si; with F drawn to Ni and H to Ni. 5 of the lowest paths were then tried in DFT. The record gives one that runs downhill from the gas if there is one, and otherwise the lowest, preferring those without side reactions. A lower path, or another reaction altogether, may exist. Any barrier between the gas and the path's start wasn't searched for in DFT. Beside those counts, a second search from 40 new starts, with another learned potential, offered DFT two further paths. The lowest product was sought from poses of the whole gas, and then by 402 relaxations in another learned potential, with the fragments set down at random sites or as in like cases' products. DFT relaxed 3 of the forms that those searches gave. The times that are listed leave out those searches' runs on the potentials.", "zero_point_terms": "They are harmonic, from the vibrations of 13 atoms at and around the reacting bonds, with all the others held.", "warnings": "The optimiser's points go through the program's interface for dynamics, which can warn of a trajectory's energy whenever the search jumps to an unrelated structure. A real change of electronic state at a given structure shows against its single point, and is then listed as a doubt."}, "known_errors": ["This sort of step hasn't been checked against measurements. Where 17 saddles from the same search were set against experiments, mostly for small molecules on silicon and metals, r²SCAN+rVV10's energy from the gas was off by 0.38 eV on average (70% of their mean size), and too low in 16. In a related check of 14 measured bonds of H, O, Cl and I atoms to metals, r²SCAN+rVV10 overbound by a mean 12% (28% in the four with a halogen), where RPBE erred by 5%.", "In a random 44 steps with a whole barrier, a harder search from another seed moved that by a mean 0.04 eV (3%), and lowered no highest saddle by over 0.05 eV, but in two it found only a barrier 0.3 or 0.5 eV (5 or 48%) higher. Of eight with a partial or stray path, it lowered one by 1.05 eV (75% of those barriers' mean). Of 11 with no barrier, it gave a saddle in one. ", "Energies are electronic ones, extrapolated to no smearing, with no zero-point, thermal or entropy terms and no spin–orbit coupling. They hold for this slab and coverage, and the slab's size wasn't varied for this case."], "reacting_bonds": {"mechanism_searched": "One H–F bond parts. The halves were drawn towards open atoms of the surface, but are free to end anywhere, or to part further.", "site_and_mechanism": "with F drawn to Si and H to Si", "bonds_to_break": ["F81–H82"], "pairs_that_the_search_drew_together": ["Si73–F81", "Si77–H82"]}, "outcome": "No barrier was found along this path. DFT followed it downhill to the reacted state. It starts 0.13 eV below the reactants apart, with the gas's nearest atom 3.3 Å from one of the surface's. The gas can also stay whole, as the adsorbed complex, and the barrier from that is unknown.", "values": [{"quantity": "barrier from the path's start to its end", "definition": "No saddle was found, in r²SCAN+rVV10. The other methods didn't test that.", "eV": {"r²SCAN+rVV10": 0.0}}, {"quantity": "adsorption energy", "definition": "The energy of the adsorbed complex less that of the reactants apart. It's negative where the gas binds, before it reacts. Only places near the reacting sites were searched.", "eV": {"r²SCAN+rVV10": -0.36, "rev-vdW-DF2": -0.24, "RPBE": 0.0, "r²SCAN+rVV10 on a finer k-mesh": -0.36}, "agreement": "The slab's 2 methods with dispersion agree on the sign, and span 0.12 eV, or 33% of r²SCAN+rVV10's value.", "zero_point_term_to_add_eV": {"r²SCAN+rVV10": 0.04}}, {"quantity": "reaction energy", "definition": "The energy of the path's end less that of the reactants apart. It's negative where the step releases energy. The product is the minimum in which this path ends, and may not be the lowest.", "eV": {"r²SCAN+rVV10": -2.55, "rev-vdW-DF2": -2.2, "RPBE": -1.88, "r²SCAN+rVV10 on a finer k-mesh": -2.54}, "agreement": "The slab's 2 methods with dispersion agree on the sign, and span 0.35 eV, or 14% of r²SCAN+rVV10's value. RPBE, without dispersion, has the same sign as r²SCAN+rVV10.", "zero_point_term_to_add_eV": {"r²SCAN+rVV10": 0.03}}], "notes": ["A separate search over sites and conformers found no product of this equation alone that lies more than 0.05 eV below this path's."], "states": {"about": "All of these are r²SCAN+rVV10's, unless a key names another method. An atom's number is its place in the cell, and a bonded neighbour is any atom within about 1.3 times the sum of the covalent radii, which at a saddle can be a mere contact. Energies count from the surface before the step, with any arriving gas far away. Stiff vibrations are the harmonic ones above 1300 cm⁻¹, of the atoms around the reacting bonds alone. Bader's charges are left out where their basins were doubtful, and on a slab with covalent bonds between like atoms, where their signs can mislead. Löwdin's are on another scale, and are too positive by the electrons that their orbitals miss, as their mean shows. Where a molecule has no bound empty level, its LUMO is a state of its box. The dipole is the whole cell's, and is positive where its positive end is on top.", "in_order": [{"state": "the surface before the step", "is": "a minimum", "bonded_neighbours_Å": {"Si73": "Ni71 2.22, Ni65 2.34, Ni53 2.36, Ni49 2.36, Si61 2.46", "Si77": "Ni66 2.22, Ni70 2.34, Ni51 2.36, Ni53 2.36, Si60 2.46"}, "loewdin_charges_e": {"Si73": -0.29, "Si77": -0.29, "mean of all atoms": 0.12}, "work_function_eV": 4.78, "dipole_e_Å": 0.1}, {"state": "the arriving gas", "is": "a molecule of HF", "lengths_Å": {"F81–H82": 0.92}, "stiff_vibrations_per_cm": [4095], "bonded_neighbours_Å": {"F81": "H82 0.92", "H82": "F81 0.92"}, "loewdin_charges_e": {"F81": -0.46, "H82": 0.53, "mean of all atoms": 0.04}, "homo_lumo_gap_eV": {"r²SCAN+rVV10": 9.73}}, {"state": "the adsorbed complex", "is": "a minimum off the path, the lowest that was found with the gas whole, which may lie at another site", "energy_eV": -0.36, "lengths_Å": {"F81–H82": 0.95, "F81–Ni66": 2.3, "H82–Ni66": 2.49}, "stiff_vibrations_per_cm": [3536], "bonded_neighbours_Å": {"Ni66": "Si62 2.21, Si77 2.25, Si58 2.29, Si74 2.35", "F81": "H82 0.95", "H82": "F81 0.95"}, "loewdin_charges_e": {"Ni66": 0.58, "F81": -0.44, "H82": 0.45, "mean of all atoms": 0.12}, "work_function_eV": 4.83, "dipole_e_Å": 0.07}, {"state": "the path's start", "is": "no minimum, but the point from which DFT's free relaxation began, as the potential's search placed it", "energy_eV": -0.13, "lengths_Å": {"F81–H82": 0.92, "Si73–F81": 3.28, "Si77–H82": 3.54}}, {"state": "the path's end", "is": "a minimum", "energy_eV": -2.55, "lengths_Å": {"F81–H82": 3.02, "Si73–F81": 1.61, "Si77–H82": 1.5}, "stiff_vibrations_per_cm": [2136], "bonded_neighbours_Å": {"Si73": "F81 1.61, Ni71 2.27, Ni49 2.38, Ni53 2.42, Ni65 2.43, Si61 2.49", "Si77": "H82 1.50, Ni66 2.27, Ni53 2.41, Ni70 2.44, Ni51 2.45, Si60 2.47", "F81": "Si73 1.61", "H82": "Si77 1.50"}, "loewdin_charges_e": {"Si73": 0.31, "Si77": -0.16, "F81": -0.47, "H82": -0.05, "mean of all atoms": 0.12}, "work_function_eV": 4.97, "dipole_e_Å": -0.01}]}, "structures": {"about": "Positions in Å of the reacting groups and the atoms that hold them, with the vacuum along +z. The minima and saddles are r²SCAN+rVV10's. The slab is periodic in its plane, so two bonded atoms may be printed a cell apart.", "the path's start": "Ni49 -0.01 1.67 11.26; Ni51 5.09 1.67 11.26; Ni53 2.54 1.10 11.25; Si60 6.02 -0.55 11.16; Si61 3.50 3.31 11.17; Ni65 2.46 4.93 12.51; Ni66 2.43 -1.41 12.61; Ni70 5.01 -2.17 12.53; Ni71 -0.13 4.20 12.60; Si73 1.58 2.78 12.59; Si77 4.13 0.01 12.66; F81 2.14 1.80 15.68; H82 2.61 1.01 15.69", "the path's end": "Ni49 0.03 1.67 11.29; Ni51 5.09 1.69 11.19; Ni53 2.58 1.09 11.24; Si60 5.96 -0.51 11.21; Si61 3.45 3.28 11.20; Ni65 2.45 4.95 12.46; Ni66 2.44 -1.45 12.60; Ni70 4.99 -2.20 12.49; Ni71 -0.10 4.20 12.58; Si73 1.59 2.70 12.75; Si77 4.14 0.07 12.76; F81 1.91 2.13 14.22; H82 4.52 0.62 14.09"}, "notes_on_the_results": {"doubts": ["This five-layer slab takes a (1×2) distortion of up to 0.5 Å, which is calculated and not a measured one, and an adsorbate can change it."]}, "run_times": ["search for the step's paths with the learned potential PET-MAD and D3(BJ) (82 atoms): 1,275 s on 16 vCPUs (AMD EPYC).", "starts for a second search with the learned potential PET-MAD and D3(BJ) (82 atoms): 294 s on 8 vCPUs (AMD EPYC).", "searches for saddles and their ends with a learned potential, and not DFT (82 atoms): 24 s on one shared H100.", "single points on a second search's paths with the learned potential PET-MAD and D3(BJ) (82 atoms): 56 s on 4 vCPUs (AMD EPYC).", "r²SCAN+rVV10 relaxation, with the learned potential PET-MAD choosing the steps, 7 runs (80 to 82 atoms): 188 to 452 s each on 16 vCPUs (AMD EPYC, AMD EPYC 9755, Intel Xeon).", "r²SCAN+rVV10 single point, with a search for lower electronic states, 9 runs (80 to 82 atoms): 570 to 1,070 s each on 16 vCPUs (AMD EPYC, AMD EPYC 9755, Intel Xeon, Intel Xeon 6975P-C).", "r²SCAN+rVV10 relaxation of a molecule in the DFT code, with the learned potential PET-MAD choosing the steps (2 atoms): 11 s on 8 vCPUs (AMD EPYC).", "r²SCAN+rVV10 single point of a molecule in the DFT code, with a search for lower electronic states, 2 runs (2 atoms): 13 to 17 s each on 8 vCPUs (AMD EPYC).", "r²SCAN+rVV10 search for saddles and their ends in the DFT code, with the learned potential PET-MAD choosing the steps (82 atoms): 4,004 s on 16 vCPUs (AMD EPYC).", "rev-vdW-DF2 single point of a molecule in the DFT code, with a search for lower electronic states (2 atoms): 9 s on 8 vCPUs (AMD EPYC).", "RPBE single point of a molecule in the DFT code, with a search for lower electronic states (2 atoms): 6 s on 8 vCPUs (AMD EPYC).", "rev-vdW-DF2 single point, with a search for lower electronic states (80 atoms): 204 s on 16 vCPUs (AMD EPYC).", "RPBE single point, with a search for lower electronic states (80 atoms): 419 s on 16 vCPUs (AMD EPYC).", "r²SCAN+rVV10 single point, with a search for lower electronic states (80 atoms): 767 s on 32 vCPUs (AMD EPYC).", "rev-vdW-DF2 single points on 2 structures in the DFT code, with a search for lower electronic states (82 atoms): 444 s on 16 vCPUs (AMD EPYC).", "RPBE single points on 2 structures in the DFT code, with a search for lower electronic states (82 atoms): 772 s on 16 vCPUs (AMD EPYC).", "r²SCAN+rVV10 single points on 2 structures in the DFT code, with a search for lower electronic states (82 atoms): 996 s on 32 vCPUs (AMD EPYC).", "r²SCAN+rVV10 force constants by finite differences in the DFT code, 3 runs (80 to 82 atoms): 1,352 to 3,180 s each on 16 vCPUs (AMD EPYC).", "r²SCAN+rVV10 force constants by finite differences in the DFT code (2 atoms): 25 s on 8 vCPUs (AMD EPYC)."]}